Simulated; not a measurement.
{"formula": "Mn2Pd6B", "space_group": "P4/mmm", "property": "plasma frequency and Fermi velocity", "method": {"name": "r²SCAN", "program": "The DFT code and BoltzTraP2 26.3.1", "known_error": "In our tests on 28 metals, its plasma frequencies missed the measured ones by 13% in the median and were mostly too high, most of all in the magnets Fe and FeSn, at 1.7 and 2.6 times the measured."}, "notes": ["BoltzTraP2 interpolated the bands from 147 irreducible k-points. The sums over the Fermi surface are at 300 K, without spin–orbit coupling. The plasma frequency is Drude's, unscreened. All electrons are taken to have one mean free path λ, which isn't calculated. Correlations that make electrons heavier are left out.", "These are the figures of the magnetic order that is given, and can change much with that order.", "The remaining notes are on the crystal's structure and ground state.", "r²SCAN can give a metal moments that are too large, or that the real one lacks, and can choose the wrong order."], "structure": {"cell": {"a": 4.127, "c": 7.638}, "sites": [["Mn", "2g", 0, 0, 0.2659], ["Pd", "2e", 0, 0.5, 0.5], ["Pd", "2f", 0, 0.5, 0], ["Pd", "2h", 0.5, 0.5, 0.2636], ["B", "1c", 0.5, 0.5, 0]], "relaxed_in": "r²SCAN", "starting_structure": "a calculated one, made by putting other elements into a structure from the Materials Project or the Crystallography Open Database and relaxing it with the learned potential PET-OMat"}, "values": {"plasma_frequency_eV": 3.94, "rms_fermi_velocity_1e5_m_per_s": 6.51, "resistivity_times_mean_free_path_1e-16_ohm_m2": 22.4, "lowest_plasma_frequency_eV": 3.65, "highest_plasma_frequency_eV": 4.45, "resistivity_times_mean_free_path_along_best_axis_1e-16_ohm_m2": 17.7, "resistivity_times_mean_free_path_along_worst_axis_1e-16_ohm_m2": 25.9, "spin_polarisation_of_current_percent": 66}, "ground_state": {"method": "r²SCAN", "program": "dft", "energy_above_hull_meV_per_atom": 66, "magnetic_order": "ferromagnetic"}, "notes_on_the_results": {"notes": ["The plasma frequency is 3.65 eV in the ab plane and 4.45 along c, with a root mean square of 3.94.", "The resistivity times λ is 25.9 × 10⁻¹⁶ Ω m² in the ab plane and 17.7 along c, with a harmonic mean of 22.4.", "The mean plasma frequency is 3.59 eV for the majority spin and 1.63 eV for the minority spin, which add in squares. In these sums the two spins have 0.13 and 0.07 states per eV and atom, with root-mean-square velocities of 7.29 and 4.62 × 10⁵ m/s. With one relaxation time, the current's spin polarisation is 66%, in favour of the majority spin.", "The remaining notes are on the crystal's structure and ground state.", "The crystal lies 66 meV per atom above another structure of this formula, one from Alexandria in space group Fm-3m."]}, "run_times": {"this_property": ["r²SCAN single point with band energies, 3 runs (9 atoms, 784 k-points, spin-polarised): from 19 s (bands at 147 k-points) to 29 s (bands at 320 k-points) on 16 vCPUs, summing to 75 s.", "BoltzTraP2, band interpolation and Boltzmann transport, 2 runs (9 atoms, 12 bands): 12 s (72 irreducible k-points) and 12 s (147 irreducible k-points) on 4 vCPUs (Intel Xeon).", "Together these used 22 vCPU-minutes."]}}